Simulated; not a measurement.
{"formula": "LaAgAl5", "space_group": "P4/mmm", "property": "relaxed structure and formation energy", "method": {"name": "r²SCAN", "program": "dft", "known_error": "On alloys and other crystals with few anions or none in our tests, it missed measured formation enthalpies by 0.05 eV per atom and volumes by 1.5% on average. Its competing phases and elements may have used any of our builds. Put on one zero, their energies agreed within 0.13 meV per atom in nine of ten, but about one magnetic run in fifty ended in another state."}, "notes": ["A learned potential took the relaxation's first steps, and DFT finished it. No distortion of lower symmetry was looked for, except any that an order of spins or orbitals brings, so the crystal may be unstable against one.", "The hull is built from a list of measured and predicted phases of these elements, in the same method. Most of those were relaxed by a learned potential and then loosely by DFT, which in a few left the potential's cell as it was.", "In our tests the cohesive energies of 22 transition metals missed by 0.4 eV per atom on average, and a compound carries its elements' errors in proportion.", "The states at the Fermi level are averaged over about 0.1 eV.", "A label such as Al1 counts that element's sites, in the structure's order.", "The formation energy is relative to double hcp La, fcc Ag and fcc Al.", "Our list of phases has no other structure of this formula, so none was compared."], "values": {"formation_energy_eV_per_atom": -0.155, "energy_above_hull_meV_per_atom": 180, "cohesive_energy_eV_per_atom": 3.69, "band_gap_eV": 0.0, "states_at_fermi_level_per_eV_per_atom": 0.35, "unenhanced_sommerfeld_coefficient_mJ_per_K2_per_mol_of_atoms": 0.82, "density_g_per_cm3": 4.44, "volume_Å3_per_atom": 20.4, "magnetic_order": "none", "dimensions_of_bonding": 3, "is_polar": false, "nearest_neighbours_Å": {"Ag–Al": 2.66, "Al–Al": 2.85, "La–Al": 3.09}, "neighbours": {"La": "12 Al (8 at 3.09 and 4 at 3.17 Å) and 2 Ag at 3.55 Å", "Ag": "8 Al at 2.66 Å and 2 La at 3.55 Å", "Al1": "8 Al at 3.09 Å and 4 La at 3.17 Å [cuboctahedron]", "Al2": "2 Ag at 2.66 Å, 7 Al (1 at 2.85, 2 at 3.09 and 4 at 3.17 Å) and 2 La at 3.09 Å"}, "lowest_mixture_of_other_formulas": [{"formula": "LaAgAl3", "space_group": "Cmcm", "share_of_atoms": 0.714, "formation_energy_eV_per_atom": -0.469, "structure_is_from": "Alexandria"}, {"formula": "Al", "share_of_atoms": 0.286}], "energy_above_that_mixture_meV_per_atom": 180}, "structure": {"cell": {"a": 4.484, "c": 7.105}, "sites": [["La", "1a", 0, 0, 0], ["Ag", "1b", 0, 0, 0.5], ["Al", "1c", 0.5, 0.5, 0], ["Al", "4i", 0, 0.5, 0.2994]], "relaxed_in": "r²SCAN", "before_relaxation": {"source": "a guess, made by putting other elements into a known structure and scaling its cell", "space_group": "P4/mmm", "cell": {"a": 4.471, "c": 7.048}, "sites": [["La", "1a", 0, 0, 0], ["Ag", "1b", 0, 0, 0.5], ["Al", "1c", 0.5, 0.5, 0], ["Al", "4i", 0, 0.5, 0.2948]]}}, "notes_on_the_results": {"notes": ["No moments survive from a start with parallel spins."]}, "run_times": {"relaxation_and_ground_state": ["The learned potential PET-MAD, first guess at the structure, which DFT may not use (7 atoms): 13 s on 4 vCPUs (AMD EPYC).", "r²SCAN single point, 4 runs (7 atoms): from 6 s (216 k-points, light settings) to 9 s (640 k-points) on 4 vCPUs (AMD EPYC), summing to 31 s.", "r²SCAN relaxation (7 atoms, 294 k-points, 4 steps): 9 s on 4 vCPUs (AMD EPYC).", "r²SCAN relaxation (7 atoms, 640 k-points, 4 steps): 7 s on 16 vCPUs (AMD EPYC).", "r²SCAN single point with band energies (7 atoms, 288 k-points, bands at 160 k-points): 12 s on 4 vCPUs (AMD EPYC).", "Together these used 6.2 vCPU-minutes."]}}